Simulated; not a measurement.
{"formula": "Mn5Fe", "space_group": "C2/m", "property": "plasma frequency and Fermi velocity", "method": {"name": "r²SCAN", "program": "The DFT code and BoltzTraP2 26.3.1", "known_error": "In our tests on 28 metals, its plasma frequencies missed the measured ones by 13% in the median and were mostly too high, most of all in the magnets Fe and FeSn, at 1.7 and 2.6 times the measured."}, "notes": ["BoltzTraP2 interpolated the bands from 932 irreducible k-points. The sums over the Fermi surface are at 300 K, without spin–orbit coupling. The plasma frequency is Drude's, unscreened. All electrons are taken to have one mean free path λ, which isn't calculated. Correlations that make electrons heavier are left out.", "These are the figures of the magnetic order that is given, and can change much with that order.", "The remaining notes are on the crystal's structure and ground state.", "r²SCAN puts the magnetic metals Cr, Fe and Co too low in energy beside many of their compounds, so one that has been made can seem unstable, most of all where that element is among its competing phases.", "r²SCAN can give a metal moments that are too large, or that the real one lacks, and can choose the wrong order.", "r²SCAN's large moments on Mn made several metals' volumes over 5% too large in our tests."], "caution": "The crystal's structure or ground state is in some doubt; see the notes after the results.", "values": {"plasma_frequency_eV": 3.18, "rms_fermi_velocity_1e5_m_per_s": 2.79, "resistivity_times_mean_free_path_1e-16_ohm_m2": 14.9, "lowest_plasma_frequency_eV": 2.38, "highest_plasma_frequency_eV": 3.88, "resistivity_times_mean_free_path_along_best_axis_1e-16_ohm_m2": 11.4, "resistivity_times_mean_free_path_along_worst_axis_1e-16_ohm_m2": 20.6}, "structure": {"cell": {"a": 9.152, "b": 3.191, "c": 5.805, "beta": 108.25}, "sites": [["Mn", "2a", 0, 0, 0], ["Mn", "4i", 0.3353, 0, 0.659], ["Mn", "4i", 0.338, 0, 0.178], ["Fe", "2c", 0, 0, 0.5]], "relaxed_in": "r²SCAN", "starting_structure": "a calculated one from the Alexandria database"}, "ground_state": {"method": "r²SCAN", "program": "dft", "energy_above_hull_meV_per_atom": 24, "magnetic_order": "antiferromagnetic"}, "notes_on_the_results": {"notes": ["The plasma frequency is 3.88 eV along b, 3.09 at 11° from c and 2.38 at 11° from the normal to the bc plane, with a root mean square of 3.18. On their own k-mesh, these sums have 0.66 states per eV and atom at the Fermi level.", "The resistivity times λ is 11.4 × 10⁻¹⁶ Ω m² along b, 15.4 at 19° from c and 20.6 at 19° from the normal to the bc plane, with a harmonic mean of 14.9.", "The remaining notes are on the crystal's structure and ground state.", "The crystal's relaxation moved far from the starting structure.", "The crystal's relaxation began in space group Cm with 6 atoms in the primitive cell, and ended within 0.03 Å of the higher symmetry of space group C2/m."]}, "run_times": {"this_property": ["r²SCAN single point with band energies, 7 runs (12 atoms, 540 k-points, spin-polarised): from 34 s (bands at 130 k-points) to 43 s (bands at 320 k-points) on 16 vCPUs (AMD EPYC), summing to 4.5 min.", "BoltzTraP2, band interpolation and Boltzmann transport, 3 runs (12 atoms, 20 bands): from 7 s (130 irreducible k-points) to 11 s (932 irreducible k-points) on 4 vCPUs (AMD EPYC), summing to 25 s.", "Together these used 74 vCPU-minutes."]}}